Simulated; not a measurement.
{"formula": "Zn3In2S6", "space_group": "P3m1", "property": "the gap and the moments in a hybrid functional", "method": {"name": "a hybrid functional, starting from the crystal as relaxed in r²SCAN+rVV10", "program": "dft", "settings": {"hybrid": "r2SCAN0"}, "run_in": "r²SCAN0", "as_run": ["The DFT code calculated the crystal as relaxed in r²SCAN+rVV10, with no atom moved, in r²SCAN0, which has 25% exact exchange at every range, with the rest of exchange and correlation from r²SCAN."], "in_general": "Bands and any moments are made self-consistent in the hybrid from the ground state's magnetic order, with atoms held and without spin–orbit coupling. The less a crystal screens, the more exact exchange it needs. In our tests against 125 nonmagnetic solids' measured gaps, HSE06 was mostly nearer where PBE0 gave under 5 eV, which averaged 0.5 too wide. PBE0 was nearer above. Beyond 6.5 eV both fell short. The DFT code gives the levels and the moments, and our own scripts find the band edges among them."}, "notes": ["The DFT code calculated the crystal as relaxed in r²SCAN+rVV10, with no atom moved, in r²SCAN0, which has 25% exact exchange at every range, with the rest of exchange and correlation from r²SCAN."], "structure": {"cell": {"a": 3.859, "c": 18.157}, "sites": [["Zn", "1a", 0, 0, 0], ["Zn", "1a", 0, 0, 0.4221], ["Zn", "1b", "1/3", "2/3", 0.5892], ["In", "1b", "1/3", "2/3", 0.1845], ["In", "1c", "2/3", "1/3", 0.7957], ["S", "1a", 0, 0, 0.2401], ["S", "1a", 0, 0, 0.556], ["S", "1a", 0, 0, 0.8764], ["S", "1b", "1/3", "2/3", 0.0461], ["S", "1b", "1/3", "2/3", 0.3847], ["S", "1b", "1/3", "2/3", 0.7232]], "relaxed_in": "r²SCAN+rVV10", "starting_structure": "a calculated one from the Materials Project"}, "values": {"band_gap_by_r²SCAN0_in_eV": 1.57}, "notes_on_the_results": {"notes": ["Band gap (r²SCAN0): 1.57 eV, direct, at Γ. r²SCAN+rVV10's own gap is 0.32 eV, and direct."]}, "run_times": {"this_calculation": ["r²SCAN0 single point (11 atoms, 98 k-points): 40 s on 16 vCPUs (Intel Xeon).", "r²SCAN0 single point with band energies (11 atoms, 98 k-points, bands at 1 k-point): 31 s on 16 vCPUs (AMD EPYC).", "Together these used 19 vCPU-minutes."]}}